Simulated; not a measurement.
{"title": "The residual resistivity of TiSi2 (C54) with vacancies on sites of Si, 6.2 for each 100 of all its sites, which is 9% of its Si sites", "composition, at.%": {"Ti": 35.5, "Si": 64.5}, "the perfect crystal": "TiSi2 (C54), Fddd (70)", "series": ["The residual resistivity of TiSi2 (C54) with vacancies on sites of Si", "The residual resistivity of TiSi2 (C54) with defects, about 6 for each 100 of all the crystal's sites", "The residual resistivity of silicides with vacancies on sites of Si, about 6 for each 100 of all the crystal's sites"], "method": "The Kubo–Greenwood formula, summed by our own script on the levels and velocities of plane-wave PAW DFT in VASP 6.6.1, in r²SCAN, PBEsol and LDA, all on structures that PBEsol relaxed at 400 eV on 2×2×2 k-points. Each method has one self-consistent run on each cell, on 8 other inequivalent k-points, at 400 eV, with a Gaussian smearing of 0.1 eV and the PBE PAW datasets Si and Ti_pv. The runs have no spin, and no moments were tried. A periodic cell conducts perfectly by itself, so each one's conductivity, as a mean over directions, was summed with an added scattering rate η of 0.1 to 0.5 eV (a Lorentzian's half width), and fitted to 1/(ρ + aη) + cη. The result is the cells' mean ρ, and the extrapolation is our own. The atoms are at rest, so it leaves out phonons, as well as grain boundaries, surfaces, spin–orbit coupling and localisation beyond the cell.", "structures found by": "Three supercells of different shapes each had 70 Ti and 140 Si sites. In each, 13 random Si atoms were taken out. Each cell was shaken and relaxed on the learned potential PET-MAD, and PBEsol then relaxed its atoms and its cell. The disorder is frozen in, and wasn't annealed. We didn't calculate whether the crystal would hold so much, or would hold it in this form, so a real film may instead have other defects, clusters or a second phase.", "our tests": "We compared about 680 of our results with about 3 defects for each 100 sites, in PBEsol, with the dilute limit by another method and program, which they needn't match exactly. In hosts with ample carriers, about 530 defects with no spin gave a median of 0.99 times that limit, with four fifths between 0.78 and 1.22 times, and all between 0.3 and 2.5. Another 70 weak scatterers, whose limit is under 5 µΩ·cm, gave 0.8 to 2.3 times, and 34 that were run with spin 0.2 to 1.9. In semimetals and other hosts with few carriers, 46 gave 0.1 to 3.3 times. That leaves out the cases that we call unresolved and ten whose guests lay in another place, and no larger amount was compared. The functionals share these errors, so their spread is no bound on them.", "lab check": "This method narrowly passed its lab check on crystals. r²SCAN (or PBEsol, for three with moments) was off by a factor of 1.32 on average, where our limit for passing is 1.35, against the measured residual resistivities of 21 crystals with 2 to 26% of vacancies or solutes. It gave 0.6 to 1.3 times the measured value, but 3.5 times for one nitride whose perfect crystal is unstable. It put in the right order all ten pairs that differ only in amount, and whose measured values differ by over 20%. None had interstitials or exchanged atoms, and none was of NiAl, TiN, Ru, Mo, Rh or Ir.", "results": {"r²SCAN": {"the residual resistivity, in µΩ·cm": 111, "the same from each cell alone, µΩ·cm": [108, 115, 109], "the same from η of 0.2 to 0.6 eV, µΩ·cm": 112, "the same for the perfect crystal, which should give zero, µΩ·cm": 1.1, "states at the Fermi level, per eV and atom": 0.47, "the perfect crystal's states there": 0.36}, "PBEsol": {"the residual resistivity, in µΩ·cm": 109, "the same from each cell alone, µΩ·cm": [107, 113, 106], "the same from η of 0.2 to 0.6 eV, µΩ·cm": 110, "the same for the perfect crystal, which should give zero, µΩ·cm": 1.4, "states at the Fermi level, per eV and atom": 0.52, "the perfect crystal's states there": 0.39}, "LDA": {"the residual resistivity, in µΩ·cm": 109, "the same from each cell alone, µΩ·cm": [108, 114, 107], "the same from η of 0.2 to 0.6 eV, µΩ·cm": 111, "the same for the perfect crystal, which should give zero, µΩ·cm": 1.4, "states at the Fermi level, per eV and atom": 0.52, "the perfect crystal's states there": 0.4}}, "the methods' range, as % of their mean": 2, "the resistivity over the number of defects for each 100 of all the sites, µΩ·cm": {"r²SCAN": 18, "PBEsol": 18, "LDA": 18}, "each element's rough share of the states at the Fermi level within the atoms' spheres, in r²SCAN, %": {"Ti": 83, "Si": 17}, "the relaxed cells, in PBEsol": {"density, g/cm³": 4.0, "the perfect crystal's density, g/cm³": 4.18, "swelling over the perfect crystal with as many sites, % by volume (unsure by 0.5 points or more)": -0.8, "the largest principal strain of any cell against the perfect crystal, at equal volumes, % (unsure by up to 2 points)": 1.0, "rms move of the atoms from their sites, Å": 0.16, "shortest and typical distance from an atom of the first element to the nearest of the second, Å": {"Ti–Ti": [2.92, 3.12], "Ti–Si": [2.47, 2.53], "Si–Si": [2.39, 2.5]}}, "the first cell": {"vectors, Å": [[-4.677, -12.133, 4.316], [4.739, 3.96, 12.77], [-11.913, 8.138, 4.211]], "atoms, Å": [["Si", -15.33, -3.05, 10.63], ["Si", -14.14, -2.67, 12.71], ["Si", -2.37, -5.39, 8.54], ["Si", -3.52, -3.29, 6.4], ["Si", -2.3, -2.72, 8.5], ["Si", -2.35, 2.69, 8.49], ["Si", -3.4, -0.51, 6.32], ["Si", -1.22, 3.29, 6.38], ["Si", -4.67, -5.41, 12.81], ["Si", -3.55, -7.4, 10.65], ["Si", -3.54, -4.78, 10.66], ["Si", -2.31, -6.92, 12.8], ["Si", -2.3, -1.4, 12.75], ["Si", -1.15, -3.42, 10.65], ["Si", -1.09, -0.72, 10.6], ["Si", 0.05, -2.81, 12.78], ["Si", 0.0, 2.64, 12.8], ["Si", 1.21, 0.62, 10.64], ["Si", 1.17, 3.27, 10.67], ["Si", 2.39, 1.23, 12.78], ["Si", -2.33, -5.41, 17.07], ["Si", -1.11, -7.47, 14.96], ["Si", -1.14, -4.83, 14.94], ["Si", -4.65, -10.75, 4.33], ["Si", -4.73, -5.33, 4.28], ["Si", 1.23, -3.44, 14.91], ["Si", 1.23, -0.77, 14.92], ["Si", -2.36, -6.75, 4.26], ["Si", -2.31, -1.27, 4.26], ["Si", -1.14, -3.31, 2.15], ["Si", -1.14, -0.64, 2.13], ["Si", -11.84, 5.44, 8.47], ["Si", -4.79, -9.46, 8.67], ["Si", -5.92, 0.8, 6.35], ["Si", -4.74, 1.4, 8.49], ["Si", -9.49, -5.23, 12.81], ["Si", -3.63, 4.82, 6.4], ["Si", -8.34, -4.59, 10.76], ["Si", -2.37, 5.33, 8.52], ["Si", -5.92, -3.27, 10.69], ["Si", -5.76, -0.73, 10.46], ["Si", -4.69, -2.77, 12.78], ["Si", -4.76, 2.6, 12.76], ["Si", -3.5, 0.65, 10.6], ["Si", -3.58, 3.29, 10.64], ["Si", -2.34, 1.24, 12.77], ["Si", -2.38, 6.72, 12.73], ["Si", -1.19, 4.68, 10.63], ["Si", -5.85, -4.79, 14.94], ["Si", 0.0, 5.3, 12.75], ["Si", -3.51, -3.38, 14.94], ["Si", -3.5, -0.81, 14.81], ["Si", -2.38, -2.74, 17.06], ["Si", -7.17, -1.34, 4.25], ["Si", -1.17, 0.61, 14.93], ["Si", -1.21, 3.28, 14.9], ["Si", -4.72, -2.68, 4.28], ["Si", -4.8, 2.76, 4.18], ["Si", -3.55, 0.73, 2.15], ["Si", -8.26, -8.76, 6.43], ["Si", -2.37, 1.35, 4.29], ["Si", -7.14, -5.28, 8.59], ["Si", -5.88, -7.38, 6.43], ["Si", -5.93, -4.7, 6.41], ["Si", -4.76, -6.74, 8.53], ["Si", -4.6, -1.3, 8.43], ["Si", -8.39, 4.86, 6.29], ["Si", -12.88, -4.57, 10.69], ["Si", -12.39, -1.12, 13.55], ["Si", -9.16, -2.71, 12.86], ["Si", -9.53, 2.54, 12.71], ["Si", -8.34, 3.18, 10.63], ["Si", -7.38, 0.86, 12.67], ["Si", -7.07, 6.68, 12.73], ["Si", -5.95, 4.58, 10.72], ["Si", -4.79, 5.3, 12.76], ["Si", -9.41, -1.38, 17.05], ["Si", -8.18, -3.42, 14.97], ["Si", -8.29, -0.74, 14.86], ["Si", -6.99, -2.72, 17.09], ["Si", -7.1, 2.63, 17.0], ["Si", -6.06, 0.62, 14.71], ["Si", -5.94, 3.2, 14.9], ["Si", -9.5, 2.76, 4.26], ["Si", -3.58, 4.66, 14.88], ["Si", -3.57, 7.33, 14.88], ["Si", -7.12, 1.37, 4.25], ["Si", -11.78, -5.28, 8.6], ["Si", -10.61, -7.3, 6.41], ["Si", -10.58, -4.67, 6.5], ["Si", -9.48, -6.7, 8.62], ["Si", -9.42, -1.22, 8.53], ["Si", -8.31, -3.29, 6.51], ["Si", -8.29, -0.65, 6.34], ["Si", -7.06, -2.64, 8.55], ["Si", -7.1, 2.77, 8.61], ["Si", -13.18, 0.7, 10.55], ["Si", -1.18, -4.77, 6.41], ["Si", -12.01, 1.23, 12.7], ["Si", 0.09, -1.35, 8.52], ["Si", -10.68, 4.74, 10.62], ["Si", -10.7, 7.47, 10.59], ["Si", -9.46, 5.3, 12.72], ["Si", 2.25, 2.56, 8.66], ["Si", -8.2, 8.71, 10.62], ["Si", -7.12, 9.35, 12.75], ["Si", 0.03, -5.48, 12.8], ["Si", -10.75, 0.6, 14.91], ["Si", -10.71, 3.28, 14.86], ["Si", -9.5, 1.25, 17.02], ["Si", -9.5, 6.72, 17.0], ["Si", -8.31, 4.66, 14.87], ["Si", -8.3, 7.32, 14.85], ["Si", -7.14, 5.3, 17.01], ["Si", -7.14, 10.79, 17.0], ["Si", -5.94, 8.72, 14.88], ["Si", -10.63, -0.73, 19.16], ["Si", -9.52, 5.43, 4.22], ["Si", -14.19, -1.26, 8.58], ["Si", -8.27, 0.67, 19.15], ["Si", -13.03, -0.65, 6.38], ["Si", -11.84, -2.64, 8.47], ["Si", -11.87, 2.79, 8.5], ["Si", -10.66, 0.77, 6.34], ["Si", -10.68, 3.44, 6.38], ["Si", -9.48, 1.37, 8.46], ["Si", -9.32, 6.81, 8.46], ["Ti", -1.19, -6.19, 10.65], ["Ti", -2.53, -8.15, 8.4], ["Ti", -1.16, 1.96, 10.63], ["Ti", -2.25, 0.05, 8.48], ["Ti", -3.49, -6.15, 14.93], ["Ti", -0.01, 3.96, 8.51], ["Ti", -1.14, -2.1, 14.91], ["Ti", -2.32, -4.11, 12.8], ["Ti", -3.52, -2.0, 2.15], ["Ti", 0.04, -0.08, 12.8], ["Ti", -5.87, -10.06, 6.43], ["Ti", 2.38, 3.98, 12.78], ["Ti", -3.56, -6.03, 6.39], ["Ti", -4.7, -8.06, 4.3], ["Ti", -1.12, -2.0, 6.38], ["Ti", -2.33, -4.01, 4.28], ["Ti", 1.35, 2.05, 6.34], ["Ti", 0.08, 0.05, 4.24], ["Ti", -3.6, 6.02, 10.63], ["Ti", -4.75, 4.11, 8.56], ["Ti", -5.85, -1.98, 14.94], ["Ti", -6.99, -4.07, 12.83], ["Ti", -3.61, 1.86, 14.91], ["Ti", -4.73, -0.11, 12.68], ["Ti", -1.21, 6.0, 14.85], ["Ti", -2.38, 3.97, 12.77], ["Ti", -8.29, -6.01, 6.45], ["Ti", -4.69, -4.08, 17.07], ["Ti", -5.89, -1.94, 6.37], ["Ti", -7.2, -4.02, 4.29], ["Ti", -3.67, 2.17, 6.36], ["Ti", -4.77, 0.01, 4.24], ["Ti", -5.92, -6.08, 10.68], ["Ti", -7.11, -8.04, 8.59], ["Ti", -3.5, -2.05, 10.62], ["Ti", -4.72, -4.0, 8.54], ["Ti", -10.55, -2.16, 14.98], ["Ti", -11.66, -3.65, 12.71], ["Ti", -8.36, 1.95, 14.87], ["Ti", -9.8, -0.23, 12.76], ["Ti", -5.94, 6.0, 14.91], ["Ti", -7.15, 3.85, 12.79], ["Ti", -8.25, -2.05, 19.21], ["Ti", -4.75, 8.02, 12.75], ["Ti", -10.61, -1.97, 6.34], ["Ti", -7.0, -0.04, 17.04], ["Ti", -8.25, 2.17, 6.39], ["Ti", -4.76, 3.96, 17.0], ["Ti", -6.03, 5.96, 6.46], ["Ti", -7.13, 4.09, 4.22], ["Ti", -8.15, -1.69, 10.72], ["Ti", -9.52, -3.87, 8.71], ["Ti", -5.97, 1.85, 10.68], ["Ti", -7.07, 0.07, 8.44], ["Ti", 1.24, -2.13, 10.64], ["Ti", -11.87, 4.03, 12.74], ["Ti", -8.3, 10.07, 14.89], ["Ti", -9.47, 8.07, 12.71], ["Ti", -10.66, 1.99, 19.15], ["Ti", -11.89, -0.11, 17.03], ["Ti", -13.04, 2.08, 6.36], ["Ti", -9.49, 3.97, 17.0], ["Ti", -10.65, 6.21, 6.36], ["Ti", -7.14, 8.04, 17.01], ["Ti", -12.78, -1.86, 10.68], ["Ti", -14.19, -3.98, 8.54], ["Ti", -10.77, 1.91, 10.6], ["Ti", -11.82, 0.07, 8.48], ["Ti", -8.22, 5.98, 10.58], ["Ti", -9.45, 4.1, 8.5]]}, "run_times": ["relaxations with the learned potential PET-MAD, and not DFT, 4 runs (197 to 210 atoms): 30 to 56 s each on 4 vCPUs (AMD EPYC, Intel Xeon).", "PBEsol relaxation, in VASP, 9 runs (197 to 210 atoms): 601 to 3,768 s each on 32 vCPUs (AMD EPYC, Intel Xeon).", "r²SCAN single point with optical matrix elements, in VASP, 6 runs (197 to 210 atoms): 1,883 to 3,981 s each on 32 vCPUs (AMD EPYC, Intel Xeon).", "PBEsol single point with optical matrix elements, in VASP, 6 runs (197 to 210 atoms): 1,251 to 3,885 s each on 32 vCPUs (AMD EPYC).", "LDA single point with optical matrix elements, in VASP, 6 runs (197 to 210 atoms): 875 to 2,732 s each on 32 vCPUs (AMD EPYC, Intel Xeon)."]}